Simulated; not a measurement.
{"formula": "LaTe", "space_group": "Fm-3m", "property": "the elastic constants, and the bulk, shear and Young's moduli", "method": {"name": "small strains, starting from the crystal as relaxed in vdW-DF3-opt2", "program": "VASP 6.6.1", "run_in": "vdW-DF3-opt2", "as_run": ["VASP strained the relaxed crystal, in vdW-DF3-opt2."], "in_general": "The cell is strained slightly along each independent direction, its atoms are relaxed, and the elastic constants are read from the stresses, in the ground state's own method and magnetic order. The moduli are Hill's means for a dense polycrystal at 0 K. They say how a perfect crystal gives at first, and nothing of when it yields or breaks. Our DFT code, VASP or ABINIT gives the forces and stresses, and our own scripts fit the constants to them. Outside our DFT code they also relax the atoms, and they correct VASP's stress for its cutoff."}, "notes": ["VASP strained the relaxed crystal, in vdW-DF3-opt2."], "caution": "Some of these results are doubtful; see the notes after them.", "structure": {"cell": {"a": 6.434}, "sites": [["La", "4a", 0, 0, 0], ["Te", "4b", 0.5, 0.5, 0.5]], "relaxed_in": "vdW-DF3-opt2", "starting_structure": "a measured one from the Crystallography Open Database"}, "values": {"bulk_modulus_in_GPa": 60, "shear_modulus_in_GPa": 23, "Young's_modulus_in_GPa": 61}, "notes_on_the_results": {"notes": ["Elastic constants in GPa (atoms relaxed under strains of about 2%): C₁₁ = 157, C₁₂ = 11.3, C₄₄ = 7.8.", "A polycrystal, by Hill's mean: bulk modulus 60.0 GPa, shear modulus 23.0 GPa, Young's modulus 61.2 GPa, Poisson's ratio 0.33. The crystal is so anisotropic that the mean is only a rough guide, since Reuss's and Voigt's bounds put the shear modulus between 12.1 and 33.9 GPa."]}, "run_times": {"this_calculation": ["The learned potential PET-OMat, finite-difference Hessian to precondition DFT's relaxation, 2 runs (2 atoms): 1 s each on 4 vCPUs (AMD EPYC).", "VASP, vdW-DF3-opt2 relaxation in a fixed cell for the elastic constants, 2 runs (2 atoms, 18×18×18 k-mesh, 1 step): 1.8 to 2.3 min each on 16 vCPUs (AMD EPYC).", "Together these used 66 vCPU-minutes."]}}